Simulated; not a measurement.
{"formula": "Nb6MnIn", "space_group": "Pm-3", "property": "plasma frequency and Fermi velocity", "method": {"name": "r²SCAN", "program": "The DFT code and BoltzTraP2 26.3.1", "known_error": "In our tests on 28 metals, its plasma frequencies missed the measured ones by 13% in the median and were mostly too high, most of all in the magnets Fe and FeSn, at 1.7 and 2.6 times the measured."}, "notes": ["BoltzTraP2 interpolated the bands from 226 irreducible k-points. The sums over the Fermi surface are at 300 K, without spin–orbit coupling. The plasma frequency is Drude's, unscreened. All electrons are taken to have one mean free path λ, which isn't calculated. Correlations that make electrons heavier are left out.", "These are the figures of the magnetic order that is given, and can change much with that order.", "The remaining notes are on the crystal's structure and ground state.", "r²SCAN can give a metal moments that are too large, or that the real one lacks, and can choose the wrong order."], "structure": {"cell": {"a": 5.238}, "sites": [["Nb", "6f", 0.2419, 0, 0.5], ["Mn", "1a", 0, 0, 0], ["In", "1b", 0.5, 0.5, 0.5]], "relaxed_in": "r²SCAN", "starting_structure": "a calculated one from the Alexandria database"}, "values": {"plasma_frequency_eV": 2.99, "rms_fermi_velocity_1e5_m_per_s": 3.31, "resistivity_times_mean_free_path_1e-16_ohm_m2": 20.0, "spin_polarisation_of_current_percent": 45}, "ground_state": {"method": "r²SCAN", "program": "dft", "energy_above_hull_meV_per_atom": 9, "magnetic_order": "ferrimagnetic"}, "notes_on_the_results": {"notes": ["The mean plasma frequency is 2.55 eV for the majority spin and 1.56 eV for the minority spin, which add in squares. In these sums the two spins have 0.36 and 0.20 states per eV and atom, with root-mean-square velocities of 3.52 and 2.91 × 10⁵ m/s. With one relaxation time, the current's spin polarisation is 45%, in favour of the majority spin."]}, "run_times": {"this_property": ["r²SCAN single point with band energies, 5 runs (8 atoms, 686 k-points, spin-polarised): from 6 s (bands at 38 k-points) to 41 s (bands at 226 k-points) on 16 vCPUs, summing to 98 s.", "BoltzTraP2, band interpolation and Boltzmann transport, 3 runs (8 atoms): from 5 s (15 bands, 38 irreducible k-points) to 8 s (17 bands, 226 irreducible k-points) on 4 vCPUs (AMD EPYC), summing to 19 s.", "Together these used 27 vCPU-minutes."]}}